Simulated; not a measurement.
{"formula": "LaMgFeSnO6", "space_group": "Pc", "property": "magnetic ground state among collinear orders", "method": {"name": "r²SCAN+U (U = 2.5 eV on Fe)", "program": "dft", "known_error": "On oxides and halides with a U in our tests, it told rightly whether a magnet has a net moment or is an antiferromagnet in 158 of 184, missed measured ordered moments by 0.3 μB on average, and gave an order to 10 of 11 that really have none. Its competing phases and elements may have used one too. Put on one zero, their energies agreed within 0.13 meV per atom in nine of ten, but about one magnetic run in fifty ended in another state."}, "notes": ["The moments are spins alone, and a site's is that within a sphere whose radius is about 0.4 of its atom's shortest bond.", "A label such as O1 counts that element's sites, in the structure's order.", "The values with spin–orbit coupling rest on a further run, with no atom moved and the spins started along c. All the others leave it out.", "In our tests on oxides, the gap in r²SCAN with a U missed measured ones by 0.5 eV on average, and was about as often too wide as too narrow."], "caution": "Some of these results are doubtful; see the notes after them.", "structure": {"cell": {"a": 5.405, "b": 5.596, "c": 9.48, "beta": 124.35}, "sites": [["Mg", "2a", 0, 0.1913, 0], ["La", "2a", 0.4612, 0.2876, 0.501], ["Fe", "2a", 0.2233, 0.2485, 0.7524], ["Sn", "2a", 0.7206, 0.2502, 0.2487], ["O", "2a", 0.0637, 0.0188, 0.3159], ["O", "2a", 0.3434, 0.4438, 0.1882], ["O", "2a", 0.4347, 0.0279, 0.6902], ["O", "2a", 0.6148, 0.2788, 1.001], ["O", "2a", 0.8828, 0.1944, 0.5035], ["O", "2a", 0.9737, 0.442, 0.8148]], "relaxed_in": "r²SCAN+U (U = 2.5 eV on Fe)", "starting_structure": "a guess, made by putting other elements into a known structure and scaling its cell"}, "values": {"magnetic_order": "antiferromagnetic", "kind_of_order_is_decided_in_this_method": true, "net_moment_μB_per_formula_unit": 0.0, "site_moments_μB": {"Fe": [3.98, -3.98], "O1": [0.09, -0.09], "O2": [0.08, -0.08], "O3": [0.09, -0.09], "O4": [0.08, -0.08], "O5": [0.09, -0.09], "O6": [0.08, -0.08]}, "with_spin_orbit": {"sizes_of_spin_moments_μB": {"Fe": 3.98}}, "without_it_on_the_same_k_points": {"sizes_of_spin_moments_μB": {"Fe": 3.98}}, "list_of_orders": [{"order": "the ground state's order (spins opposed in all of the Fe–Fe pairs at 5.41 Å, all at 5.50 Å, none at 5.52 Å and all at 5.54 Å)", "energy_meV_per_magnetic_atom": -16.2}, {"order": "spins opposed in all of the Fe–Fe pairs at 5.41 Å, half at 5.50 Å, half at 5.52 Å and half at 5.54 Å", "energy_meV_per_magnetic_atom": -15.9}, {"order": "spins opposed in all of the Fe–Fe pairs at 5.41 Å, none at 5.50 Å, all at 5.52 Å and none at 5.54 Å", "energy_meV_per_magnetic_atom": -15.6}, {"order": "spins opposed in none of the Fe–Fe pairs at 5.41 Å, all at 5.50 Å, half at 5.52 Å and none at 5.54 Å", "energy_meV_per_magnetic_atom": -15.6}, {"order": "parallel spins", "energy_meV_per_magnetic_atom": 0}]}, "ground_state": {"method": "r²SCAN+U", "program": "dft", "energy_above_hull_meV_per_atom": 133}, "notes_on_the_results": {"notes": ["By their coarse meshes of k-points, the list's energies can be several meV off.", "Spins are opposed in all of the Fe–Fe pairs at 5.41 Å and in all at 5.50 Å. The spins form (110) layers 1.8 Å apart, two up and two down.", "This is the lowest state found from 13 collinear starts. The list's distances and energies, per Fe, are from rougher runs with fewer k-points, on the structure relaxed from parallel spins. With the full k-points, and relaxed only where that promised a gain, this state lies 16.2 meV per Fe below parallel spins. Relaxing this order promised next to no gain, so its structure is the one to which the parallel start relaxed. The list leaves out further states, from −13.2 up."]}}